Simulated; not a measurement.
{"formula": "LiSr3NbO6", "space_group": "R-3c", "property": "infrared spectrum", "method": {"name": "r²SCAN, from the harmonic vibrations at Γ and the Born charges", "program": "dft", "known_error": "In our tests of r²SCAN on 200 measured infrared and Raman lines of 41 crystals, half of the frequencies were within 1.6% and nine in ten within 7%, soft ones worst, but no intensity was compared with a measurement."}, "notes": ["By symmetry, the optical modes are 4A1g + 10Eg, seen in Raman spectra alone; 6A2u + 11Eu, seen in infrared spectra alone; and 5A1u + 6A2g, seen in neither.", "Only a few kinds of bond are examined in naming a mode's motion, so it may also stretch others.", "The lines are at their harmonic, transverse frequencies. Stability away from Γ wasn't calculated. Intensities are areas, averaged over directions and for a mole of the formula as it's written. A relative one has the largest as 100, and is null where symmetry forbids the line. Brackets give the direction of the field that is absorbed. Only the main shares of the kinetic energy are given.", "The remaining notes are on the crystal's structure and ground state.", "In a wide-gap oxide of Ti, V, Nb, Ta, Mo or W, the gap in r²SCAN is typically 0 to 15% below the measured edge of absorption, by our tests."], "caution": "Some of these results are doubtful; see the notes after them.", "values": {"infrared_active_lines": 17, "strongest_line_cm-1": 182, "its_intensity_km_per_mol": 2206, "total_intensity_km_per_mol": 10155, "highest_polar_longitudinal_frequency_cm-1": 686, "lines": [{"frequency_cm-1": 74, "symmetry": "A2u (∥ c)", "relative_intensity": 9, "raman_active": false, "kinetic_energy": "Sr 50%, Nb 31%"}, {"frequency_cm-1": 81, "symmetry": "Eu (⊥ c)", "relative_intensity": 0, "raman_active": false, "kinetic_energy": "Li 54%, O 18%, Sr 16%"}, {"frequency_cm-1": 96, "symmetry": "Eg", "relative_intensity": null, "raman_active": true, "kinetic_energy": "O 35%, Li 33%, Sr 32%"}, {"frequency_cm-1": 102, "symmetry": "Eu (⊥ c)", "relative_intensity": 0, "raman_active": false, "kinetic_energy": "Sr 85%"}, {"frequency_cm-1": 118, "symmetry": "A1g", "relative_intensity": null, "raman_active": true, "kinetic_energy": "Sr 97%"}, {"frequency_cm-1": 121, "symmetry": "A2g", "relative_intensity": null, "raman_active": false, "kinetic_energy": "Sr 99%"}, {"frequency_cm-1": 124, "symmetry": "A1u", "relative_intensity": null, "raman_active": false, "kinetic_energy": "Sr 66%, Nb 26%"}, {"frequency_cm-1": 138, "symmetry": "Eg", "relative_intensity": null, "raman_active": true, "kinetic_energy": "Sr 86%"}, {"frequency_cm-1": 143, "symmetry": "Eu (⊥ c)", "relative_intensity": 0, "raman_active": false, "kinetic_energy": "Sr 46%, Nb 27%, O 20%"}, {"frequency_cm-1": 148, "symmetry": "A2u (∥ c)", "relative_intensity": 15, "raman_active": false, "kinetic_energy": "Sr 50%, Li 21%"}, {"frequency_cm-1": 156, "symmetry": "Eg", "relative_intensity": null, "raman_active": true, "kinetic_energy": "O 64%, Sr 35%", "motion": "turns NbO₆ groups"}, {"frequency_cm-1": 169, "symmetry": "Eg", "relative_intensity": null, "raman_active": true, "kinetic_energy": "Sr 82%"}, {"frequency_cm-1": 171, "symmetry": "A2g", "relative_intensity": null, "raman_active": false, "kinetic_energy": "O 91%", "motion": "turns NbO₆ groups"}, {"frequency_cm-1": 171, "symmetry": "Eg", "relative_intensity": null, "raman_active": true, "kinetic_energy": "O 60%, Sr 40%", "motion": "turns NbO₆ groups"}, {"frequency_cm-1": 182, "symmetry": "Eu (⊥ c)", "relative_intensity": 100, "raman_active": false, "kinetic_energy": "O 52%, Sr 38%"}, {"frequency_cm-1": 186, "symmetry": "A2g", "relative_intensity": null, "raman_active": false, "kinetic_energy": "Sr 89%"}, {"frequency_cm-1": 190, "symmetry": "A2u (∥ c)", "relative_intensity": 35, "raman_active": false, "kinetic_energy": "O 68%, Sr 28%"}, {"frequency_cm-1": 196, "symmetry": "Eu (⊥ c)", "relative_intensity": 0, "raman_active": false, "kinetic_energy": "O 37%, Sr 37%, Nb 22%"}, {"frequency_cm-1": 204, "symmetry": "A1u", "relative_intensity": null, "raman_active": false, "kinetic_energy": "Nb 42%, Sr 29%, O 29%", "motion": "shifts NbO₆ groups"}, {"frequency_cm-1": 205, "symmetry": "A1g", "relative_intensity": null, "raman_active": true, "kinetic_energy": "O 97%", "motion": "turns NbO₆ groups"}, {"frequency_cm-1": 212, "symmetry": "A2u (∥ c)", "relative_intensity": 31, "raman_active": false, "kinetic_energy": "O 78%", "motion": "bends NbO₆ groups"}, {"frequency_cm-1": 224, "symmetry": "Eu (⊥ c)", "relative_intensity": 9, "raman_active": false, "kinetic_energy": "O 95%", "motion": "bends NbO₆ groups"}, {"frequency_cm-1": 244, "symmetry": "Eg", "relative_intensity": null, "raman_active": true, "kinetic_energy": "Li 43%, O 33%, Sr 24%"}, {"frequency_cm-1": 254, "symmetry": "A1u", "relative_intensity": null, "raman_active": false, "kinetic_energy": "O 97%", "motion": "bends NbO₆ groups"}, {"frequency_cm-1": 290, "symmetry": "Eu (⊥ c)", "relative_intensity": 41, "raman_active": false, "kinetic_energy": "O 63%, Nb 27%", "motion": "bends NbO₆ groups"}, {"frequency_cm-1": 300, "symmetry": "A2g", "relative_intensity": null, "raman_active": false, "kinetic_energy": "O 50%, Li 48%"}, {"frequency_cm-1": 345, "symmetry": "Eu (⊥ c)", "relative_intensity": 19, "raman_active": false, "kinetic_energy": "O 44%, Nb 34%", "motion": "bends NbO₆ groups"}, {"frequency_cm-1": 380, "symmetry": "Eg", "relative_intensity": null, "raman_active": true, "kinetic_energy": "O 99%", "motion": "bends NbO₆ groups"}, {"frequency_cm-1": 383, "symmetry": "Eu (⊥ c)", "relative_intensity": 29, "raman_active": false, "kinetic_energy": "O 62%, Nb 25%", "motion": "bends NbO₆ groups"}, {"frequency_cm-1": 407, "symmetry": "Eg", "relative_intensity": null, "raman_active": true, "kinetic_energy": "O 95%", "motion": "bends NbO₆ groups"}, {"frequency_cm-1": 408, "symmetry": "A1u", "relative_intensity": null, "raman_active": false, "kinetic_energy": "O 75%, Nb 22%", "motion": "bends NbO₆ groups"}, {"frequency_cm-1": 412, "symmetry": "A2g", "relative_intensity": null, "raman_active": false, "kinetic_energy": "O 52%, Li 47%"}, {"frequency_cm-1": 416, "symmetry": "A1g", "relative_intensity": null, "raman_active": true, "kinetic_energy": "O 100%", "motion": "bends NbO₆ groups"}, {"frequency_cm-1": 449, "symmetry": "A2u (∥ c)", "relative_intensity": 0, "raman_active": false, "kinetic_energy": "Li 56%, Nb 22%, O 22%"}, {"frequency_cm-1": 478, "symmetry": "Eu (⊥ c)", "relative_intensity": 14, "raman_active": false, "kinetic_energy": "O 93%", "motion": "stretches Nb–O antisymmetrically"}, {"frequency_cm-1": 481, "symmetry": "A2u (∥ c)", "relative_intensity": 67, "raman_active": false, "kinetic_energy": "O 90%", "motion": "stretches Nb–O antisymmetrically"}, {"frequency_cm-1": 537, "symmetry": "Eg", "relative_intensity": null, "raman_active": true, "kinetic_energy": "O 100%", "motion": "stretches Nb–O antisymmetrically"}, {"frequency_cm-1": 542, "symmetry": "A1u", "relative_intensity": null, "raman_active": false, "kinetic_energy": "O 92%", "motion": "stretches Nb–O antisymmetrically"}, {"frequency_cm-1": 544, "symmetry": "Eu (⊥ c)", "relative_intensity": 90, "raman_active": false, "kinetic_energy": "O 89%", "motion": "stretches Nb–O antisymmetrically"}, {"frequency_cm-1": 590, "symmetry": "Eg", "relative_intensity": null, "raman_active": true, "kinetic_energy": "O 97%", "motion": "stretches Nb–O antisymmetrically"}, {"frequency_cm-1": 726, "symmetry": "A1g", "relative_intensity": null, "raman_active": true, "kinetic_energy": "O 100%", "motion": "stretches Nb–O symmetrically"}, {"frequency_cm-1": 727, "symmetry": "A2g", "relative_intensity": null, "raman_active": false, "kinetic_energy": "O 98%", "motion": "stretches Nb–O symmetrically"}]}, "structure": {"cell": {"a": 9.802, "c": 11.17}, "sites": [["Li", "6a", 0, 0, 0.25], ["Sr", "18e", 0.3534, 0, 0.25], ["Nb", "6b", 0, 0, 0], ["O", "36f", 0.0243, 0.1763, 0.3955]], "relaxed_in": "r²SCAN", "starting_structure": "a calculated one from the Materials Project"}, "ground_state": {"method": "r²SCAN", "program": "dft", "energy_above_hull_meV_per_atom": 0, "magnetic_order": "none"}, "notes_on_the_results": {"notes": ["The second strongest line, at 544 cm⁻¹, is 90% as strong as the strongest, so a small error could make them change places.", "The Born charges, as means over directions and each element's atoms, are 1.02 for Li, 2.54 for Sr, 6.22 for Nb and −2.47 for O. A line's dipole needn't follow from the mean Born charges, since their principal values run from 0.75 to 1.56 for Li and from −3.86 to −1.73 for O."]}, "run_times": {"this_property": ["r²SCAN DFPT Γ-point phonons, permittivity and Born charges with their ground state (22 atoms, 32 k-points, further k-points of its own for the field's response): 44 s on 16 vCPUs (AMD EPYC)."]}}